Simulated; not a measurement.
{"film": "RuAl", "face": "RuAl(110)", "precursor": "Ru(acac)2(CO)2", "co_reactants": ["AlH3(N(CH3)3)"], "abbreviations": {"Hacac": "acetylacetone (enol), C5H8O2", "acac": "acetylacetonate, C5H7O2"}, "about": "A calculated cycle of thermal atomic layer deposition (ALD), in growth on one face of the film itself, so it says nothing of nucleation on another material. Its values are calculated, and use a measurement only where they say so. The precursor and the process may never have been tried, and volatility wasn't calculated. * marks an adsorbed species, (g) a gas and (s) a solid. Formulas show which atoms are joined, and no multiple bonds.", "caveat": "In rev-vdW-DF2's tests of this slab with Cl, CO and an adatom, a finer k-mesh than the energies' moved an energy of adsorption by up to 0.007 eV (0.4%), a wider cell (where the site was the same) by 0.01 eV (0.6%), and more held layers by 0.05 eV (2.7%), where the percentages are of those energies' mean size. The clean slab has no moment in rev-vdW-DF2, but r²SCAN+rVV10 has a magnetic state that is 1 meV an atom lower, which isn't used.", "series": ["Thermal ALD on RuAl(110) with AlH3(N(CH3)3), in which the metal's precursor changes", "Thermal ALD on RuAl(110) from Ru(acac)2(CO)2, in which the co-reactant changes", "Thermal ALD from Ru(acac)2(CO)2 and AlH3(N(CH3)3), in which the film or its face changes"], "conditions": "Ru(acac)2(CO)2 at 10 Pa for 2 s, then AlH3(N(CH3)3) at 100 Pa for 10 s, each followed by 5 s in vacuum.", "method": {"slab": "The slab was cut from the crystal at rev-vdW-DF2's lattice (a = 2.993 Å), and is 6.3 Å thick, with its lowest 50% of atoms held and Al and Ru outermost. In rev-vdW-DF2 its surface energy is 42% above that of the lowest face that was tried, (100), at chemical potentials midway between those of the film's equilibria with its two neighbouring solids.", "dft": "Plane-wave PAW DFT in our DFT code. Each adsorbed fragment and each step was calculated alone on a slab about 11 to 14 Å wide. Learned potentials proposed poses and paths, and rev-vdW-DF2 gave the structures and the adsorbates' harmonic vibrations. r²SCAN+rVV10, optB88-vdW and RPBE are single points on those. optB88-vdW is close kin to rev-vdW-DF2, so their agreement shows little. RPBE has no dispersion, and can leave a molecule unbound on those structures, which acts as a false barrier to its landing, so its kinetics means little for bulky precursors. r²SCAN+rVV10 would make this slab a magnet, so for states with a moment it ran without spin, and rev-vdW-DF2's change with spin was added. ", "network": "The steps were listed by rule: the loss of each ligand, the scissions of small fragments, chosen transfers of H and of ligands, and the ways to volatile products. A step outside that list may be faster. A metal complex or silane that any of our cycles doses is taken only in the pose in which it lands, even where a step makes it on the face. Some have a form that is lower by 0.2 to about 2 eV, so such a step can be far too slow. A larger ligand breaks down only by the one or two routes that a rough search with the learned potential PET-MAD found easiest, and takes H in one order. That choice matters: for one Ru precursor, adding other cycles' carbon fragments cut the growth 7 to 600 times, and the precursor's own deposition thousands of times. The co-reactant by itself runs on all this cycle's steps, which depend on the precursor's ligands, so its own deposit, and whether growth counts as self-limited, can differ greatly between cycles on one face.", "rates": "Harmonic transition-state theory, on the adsorbates' own modes less a saddle's lowest, with those under 50 cm⁻¹ raised to that, and ideal gases with their full entropy. There's no tunnelling, and equivalent paths count once. Diffusion and a molecule's landing in its adsorbed state are assumed to have no barrier. An atom joins or leaves a solid, with no barrier, as a bare adatom. On a flat face a lone one usually lies well above the solid, so the last ligand may leave more easily at a real step or island. A metal atom can also do so with one of the face's O, as at a kink, and in a further run with one halogen. Either can give etching, which may or may not be real. Where DFT's layers of a compound film's own elements, or of Al or Zn, gather into islands, atoms also pass straight between those and the solids, which can speed etching as well as growth, though a step's values are a lone adatom's. Other atoms first have to leave theirs.", "simulation": "Our own mean-field rate equations, with 15 sites a nm² and nothing fitted to measurements, ran from the clean face for up to 100 cycles. Residues can go on building up for thousands, so even a growth that isn't marked as still changing may later fall, or stop. By-products never return, one with a metal, Si or B but no C or H leaves no faster than its vapour pressure in that functional allows (where it isn't also a reactant, and the calculated solids and 100 Pa of O2 can make it up; RPBE's is often many powers of ten above the others', and can give false etching), and the face keeps its structure. In a cycle, residues stay on top and block the face, and a solid that their chemical potentials favour is only noted. The precursor was also run by itself, on the steps that all its cycles on this face share, and once more with its metal's carbides, nitrides, oxides and phosphides free to grow and one atomic layer of the film within reach. Any carbon of its own can also become graphite, with no barrier, in a third such run, and in no other. In those three its own O, and its N except on a nitride, are crowded as its other fragments are. No other solid has a surface of its own, so the model can miss the growth of an oxide that ends a real window. The cycles ended sooner only where they repeated exactly, or were very slow to integrate. Any others are marked as still changing if their deposit varied by over 5% plus 0.005 atoms a nm² in the last 30, unless they swing. A swing's mean can depend on the time steps. The metal and each calculated compound of the film's two elements can grow, with no barrier to nucleation or to mixing, though a bare metal atom reaches a compound only through its pure solid, and one atomic layer of the earlier film can react in each cycle, or in the whole of a reactant's run by itself. Many windows rest on that depth. Bare foreign adatoms that are under 1e-20 a site name no solid, unless the face also holds islands of them, or bare carbon chains.", "crowding": "A fragment's binding weakens as in DFT's layers of it, or of one with the same two or more atoms other than H, and steeply beyond the densest, which a small cell can make too sharp for a large ligand. Any other, and NH3, is raised by the layer's spreading pressure times its van der Waals footprint, and if it's volatile by at most its binding. Any attraction in DFT's layers is left out, unless single atoms gather into islands. A gas with a calculated vapour pressure counts as volatile above 1e-4 Pa, a sharp switch that can itself start or stop the growth. Only this cycle's own layers lend their curves, so another cycle on this face may crowd the same fragment differently. A molecule that may lie on top of the layer takes almost no room, so one that evaporates slowly can pile up past a layer. A metal complex's saddle is raised as its reactants are, and any other by the mean of its two sides. There are no hydrogen bonds between unlike species, so NH3 and H2O are hindered too much. In 5678 of our rev-vdW-DF2 calculations of a fragment or a saddle in a layer of another, made after this rule was chosen, the mean rise was 0.52 eV, and 0.80 eV by this rule, whose mean error was 0.50 eV (77% of the rises' mean size). 40% of those layers were of O, CO, Cl or F, and 75% on pure metals. A full layer can jam, since a step's products need their whole size in it, which can give a false lack of growth. Growth can be very sensitive to those sizes: making one residue 7% smaller cut one cycle's a hundredfold, and giving fragments that differ only in H their own sizes, in place of one, moved some onsets by over 200 K, in several functionals alike. The model also assumes that H crowds only H, that bare metal atoms crowd only each other, that a co-reactant's own O, N, halogen, Si, B, Al or Zn species crowd only each other (but for O beside a halide or oxide precursor), and that all the rest crowd each other. In DFT's layers those groups do crowd each other. The assumption stands in for a real layer's defects and for reactions on top of it, so the groups' amounts can add up to more than a real face holds. One further run has a single group. Where a layer was calculated in two cells, and its lone fragment binds more strongly in the wider one than in the narrower, that gain is left out, as is any smaller repulsion. Once off its Al, the alane's amine is crowded with the precursor's residues, on its own layer's curve, but is raised by at most its binding."}, "checks_against_measurements": ["This model missed our pass mark against published processes (70% of each outcome right, and temperatures within 50 K, better than guessing their median and 75% in order). So did an earlier version, whose cases guided its changes. It ran at its own doses, on flat faces, and is fitted to no case, but wasn't built blind to any. Growth counted, self-limited or not, at any temperature that the paper tried, unless one foreign solid stayed favoured. The figures are rev-vdW-DF2's. Its new cases are too few for a pass. Of 6 processes that grew the metal, it grew it in 3, but all of those are just old cases with one more dose. In 6 that grew an oxide or a nitride, it grew no metal, but nothing else either. For 7 precursors, its temperatures of decomposition were a mean 219 K from the published ones (42% of the absolute temperature; +162 K with its sign), or 120 K (23%; +40 K) if their carbon can become graphite, against 85 K for guessing their median. Many of the published ones are only upper bounds, and one is disputed. On the old cases, which are no test of the changes, it grew the metal in 19 of the 24 that did (RPBE in 4, and rev-vdW-DF2 in 2 if every adsorbate crowds every other), and wrongly in 3 of the 11 that didn't. It was off by 78 K (16%; +58 K) in 18 lowest reported temperatures of growth, against 47 K for guessing, and by 267 K (50%; +255 K) in 8 of decomposition, or 126 K (24%; +37 K) with graphite, against 86 K. Temperatures outside 50 to 650 °C count as those ends, and without graphite 9 of the 15 precursors didn't decompose below 650 °C. Most of the processes that grew the metal burn the ligands of Ru, Rh or Ir, and none confirms the model's growth from a chloride, or of a silicide or an aluminide.", "The model also missed our pass mark on published processes for Co, Cu, Ni, Pt, W and four nitrides, with no silicide or aluminide among them. They were listed beforehand, but the model was then changed after runs on closely related cycles, and a few weren't calculated. In rev-vdW-DF2 it grew the metal in 13 of 15 that did (7 if every adsorbate crowds every other, and 4 in RPBE), though two of those were only a Cu precursor's own decomposition. The count stayed at 13 until more of nitrogen's steps were added, which made it 14, but that came after these results had been seen, so the gain is no test. It grew the metal in just 2 of 12 more that had been set aside as poorer tests. It grew a conducting nitride in 2 of 10 that did, and only from 450 °C. Of 28 that gave an oxide, another nitride or nothing, it wrongly grew the conductor in 11 (4 with that crowding), and nothing in 14. With O₂ or O₃ as the only co-reactant, all 12 processes of Co, Cu, Ni and W really gave oxides, but it gave the metal in 7. It was off by a mean 122 K (23% of the absolute temperature; +89 K with its sign) in 11 lowest reported temperatures of growth, most of all on the nitrides, against 79 K for guessing their median. In 11 temperatures of decomposition, many only bounds and none on Cu or Ni, it was off by 264 K (51%; +264 K), or 135 K (26%; +84 K) with graphite, against 66 K. Those figures count as 650 °C the 2 that didn't grow below that, and the 7 that didn't decompose (1 with graphite).", "Against the tabulated enthalpies of 26 whole reactions of 12 precursors (halides, carbonyls and RuO₄), for each molecule of precursor, the mean absolute error was 1.57 eV (47% of the mean size) in rev-vdW-DF2, 1.59 (47%) in r²SCAN+rVV10, 1.94 (57%) in optB88-vdW and 1.76 (52%) in RPBE. Every one was too far uphill in every method, so the methods' spread doesn't show this error. VASP repeated three of them in all but RPBE, and was a further 0.05 to 0.36 eV uphill (2% to 13% of the error). In rev-vdW-DF2, 93 differences between them of over 0.3 eV (5.1 on average) were 15% off, and 95% had the right sign. So rev-vdW-DF2 missed our pass mark (0.5 eV and 15%). For 3 that burn two precursors' ligands, the mean absolute error was 5.53 eV (8.9% of the mean size) in rev-vdW-DF2, 4.46 (7.1%) in r²SCAN+rVV10, 5.67 (9.1%) in optB88-vdW and 4.88 (7.8%) in RPBE. So rev-vdW-DF2 missed our pass mark (the same).", "Against 15 barriers of small molecules on Ru, Rh, Ir and NiAl, derived from measurements (three are those of functionals that match molecular beams, one of them RPBE), the mean absolute error was 0.41 eV (46% of the mean size) in rev-vdW-DF2, 0.50 (55%) in r²SCAN+rVV10, 0.35 (39%) in optB88-vdW and 0.16 (18%) in RPBE. On average rev-vdW-DF2 put the 7 from the gas 0.56 eV (77%) too low, the 5 splittings on the surface 0.29 eV (31%) too low and the 3 recombinations 0.28 eV (22%) too high. In rev-vdW-DF2, 29 differences between them of over 0.2 eV (0.87 on average) were 58% off, and 86% had the right sign. So rev-vdW-DF2 missed our pass mark (0.2 eV and 25%, with differences under 50% off and 85% right in sign). RPBE met it. Trends between faces are barely tested. No measured case had a halogen, a precursor or a large ligand, or was on Mo or a silicide.", "Against 9 binding energies of H, O and small molecules on Ru, Rh and Ir, derived from measurements, the mean absolute error was 0.33 eV (29% of the mean size) in rev-vdW-DF2, 0.49 (43%) in r²SCAN+rVV10, 0.33 (29%) in optB88-vdW and 0.29 (25%) in RPBE. In rev-vdW-DF2, all of them were too strong. RPBE's error is mostly that of NH₃ and two alkanes, which it binds too weakly or not at all. In rev-vdW-DF2, 7 differences between them of over 0.2 eV (0.61 on average) were 25% off, and 100% had the right sign. So rev-vdW-DF2 missed our pass mark (0.2 eV and 25%, with differences under 50% off and 85% right in sign). Trends between faces are barely tested. No measured case had a halogen, a precursor or a large ligand, or was on Mo or a compound."], "this_network": {"fragments": 139, "steps": {"with a saddle": 192, "with no saddle on their lowest proposed path": 2, "with an estimated top": 3, "dropped, since a fragment of theirs falls apart by itself": 1}, "layers": 20}, "how_steps_are_given": "Each functional's list is the reaction energy and the barrier (electronic, in eV), and log10 of the rate constant per second at 200, 300 and 400 °C. All are for the bare face, and count from reactants that lie apart, so crowding changes them. A rate is the constant times each reactant's coverage, and a landing's is for one site at its dose's pressure. The bonds and the prefactor are rev-vdW-DF2's, and the prefactor goes with the electronic barrier at 300 °C. The lists of fastest steps rank only scissions, chosen transfers and desorption, and not additions or most other reverse steps, which may be faster.", "cycle": {"simulation": "rev-vdW-DF2's at 300 °C", "outcome": "the cycles deposit an excess of the co-reactant's metal, off the film's composition, with solid C favoured; the co-reactant by itself, from the clean face, goes on depositing its own metal", "its last cycle's balance for each Ru atom, to two figures, without traces but with side reactions, which an endless supply of gas can make huge": "Ru(acac)2(CO)2(g) + 2.3e+07 AlH3(N(CH3)3)(g) → 0.1 Ru4Al13(s) + 0.58 RuAl6(s) + 2.3e+07 Al(s) + 0.12 AlH2(acac)(g) + 2.3e+07 N(CH3)3(g) + 2.3 CH3CHCH2(g) + 18 C2H4(g) + 39 HCN(g) + 5.8 CO(g) + 3.5e+07 H2(g) + 41 CH4(g)", "route": "One closed route along that cycle's net flows, for one unit of RuAl6. Others run beside it, so its net reaction needn't be the balance.", "net": {"reaction": "Ru(acac)2(CO)2(g) + 6 AlH3(N(CH3)3)(g) → RuAl6(s) + 6 N(CH3)3(g) + 2 CH3CHCH2(g) + 6 CO(g) + 10 H2(g)", "electronic energy, and free energy at 200, 300 and 400 °C with each gas at 1 bar, in eV": {"rev-vdW-DF2": [5.66, -6.49, -8.77, -11.07], "r²SCAN+rVV10": [6.38, -5.77, -8.05, -10.35], "optB88-vdW": [6.63, -5.52, -7.81, -10.1], "RPBE": [2.47, -9.68, -11.96, -14.26]}, "agreement": "The functionals agree on the sign at 300 °C, where they differ by up to 4.15 eV, or 45% of its mean size.", "by_other_methods": {"about": "Enthalpy at 298 K, partly from measurement. The gases and the solid's free atoms are in each method, in Gaussians, with rev-vdW-DF2's vibrations. The atoms condense by their elements' measured enthalpies of sublimation (CRC Handbook, 2000), and a compound forms from its elements in rev-vdW-DF2. It has no spin–orbit coupling, whose lowering of a heavy atom would put deposition further downhill. No rate or simulation uses it. Against the tabulated enthalpies of 12 reductions of gaseous halides and oxides by H₂, the mean absolute error was 0.46 eV (20% of the mean size) in ωB97M-V, 0.55 (23%) in ωB97M(2) and 0.35 (15%) in CCSD(T). So ωB97M-V missed our pass mark (0.5 eV and 15%). On the 26 reactions by which the slabs' methods were checked, the mean absolute error was 0.72 eV (21% of the mean size) in ωB97M-V, 0.85 (25%) in ωB97M(2) and 0.32 (9.4%) in CCSD(T). On the 3 that burn ligands, the mean absolute error was 1.68 eV (2.7% of the mean size) in ωB97M-V, 1.68 (2.7%) in ωB97M(2) and 0.32 (2.1%) in CCSD(T) (on the 1 that gave a value). No scored case had Rh or Ir.", "enthalpy_at_25_°C_eV": {"CCSD(T)": 3.16, "ωB97M-V": 3.58, "ωB97M(2)": 4.11}}}, "doses": [{"dose": "Ru(acac)2(CO)2", "sum": "Ru(acac)2(CO)2(g) + 6 Al* + 2 C* → RuAl6(s) + 2 CCCC* + 6 CO(g) + 7 H2(g)", "steps": [{"step": "Ru(acac)2(CO)2(g) → Ru(acac)2(CO)2*", "rev-vdW-DF2": [-3.11, 0.0, 3.6, 3.6, 3.6], "r²SCAN+rVV10": [-3.69, 0.0, 3.6, 3.6, 3.6], "optB88-vdW": [-3.01, 0.0, 3.6, 3.6, 3.6], "RPBE": [0.2, 0.2, -6.9, -6.7, -6.5]}, {"step": "Ru(acac)2(CO)2* → Ru(CH3C(O)CHC(CH2)O)(acac)(CO)2* + H*", "rev-vdW-DF2": [-1.2, 0.06, 13.0, 13.1, 13.1], "r²SCAN+rVV10": [-1.36, 0.06, 13.0, 13.1, 13.1], "optB88-vdW": [-1.04, 0.09, 12.7, 12.8, 12.9], "RPBE": [-0.33, 0.11, 12.5, 12.6, 12.7], "bonds_at_the_saddle": "C–H 1.45 Å", "log10_prefactor": 13.6}, {"step": "Ru(CH3C(O)CHC(CH2)O)(acac)(CO)2* → Ru(acac)(CO)2* + CH3C(O)CHC(CH2)O*", "rev-vdW-DF2": [-0.6, 0.62, 8.2, 9.3, 10.2], "r²SCAN+rVV10": [-0.4, 0.71, 7.1, 8.5, 9.4], "optB88-vdW": [-0.58, 0.51, 9.3, 10.3, 11.0], "RPBE": [-1.09, 0.0, 13.0, 13.1, 13.1], "bonds_at_the_saddle": "Ru–O 2.67 Å", "log10_prefactor": 14.7}, {"step": "Ru(acac)(CO)2* → Ru(acac)(CO)* + CO*", "rev-vdW-DF2": [-0.36, 0.54, 6.6, 7.5, 8.2], "r²SCAN+rVV10": [-0.49, 0.24, 9.7, 10.1, 10.4], "optB88-vdW": [-0.29, 0.59, 6.1, 7.1, 7.8], "RPBE": [-0.17, 0.91, 2.6, 4.3, 5.4], "bonds_at_the_saddle": "Ru–O 2.69 Å", "log10_prefactor": 12.3}, {"step": "Ru(acac)(CO)* → Ru(acac)* + CO*", "rev-vdW-DF2": [-0.03, 0.52, 7.8, 8.9, 9.6], "r²SCAN+rVV10": [0.06, 0.59, 7.1, 8.2, 9.1], "optB88-vdW": [-0.08, 0.5, 8.0, 9.0, 9.7], "RPBE": [-0.27, 0.4, 9.1, 9.9, 10.5], "bonds_at_the_saddle": "Ru–C 2.95 Å", "log10_prefactor": 13.4}, {"step": "Ru(acac)* → Ru(CH3C(O)CHC(CH2)O)* + H*", "rev-vdW-DF2": [-0.5, 0.27, 11.1, 11.3, 11.5], "r²SCAN+rVV10": [-0.69, 0.17, 12.1, 12.1, 12.2], "optB88-vdW": [-0.34, 0.36, 10.1, 10.5, 10.8], "RPBE": [-0.29, 0.46, 9.0, 9.6, 10.0], "bonds_at_the_saddle": "C–H 1.44 Å", "log10_prefactor": 13.6}, {"step": "Ru(CH3C(O)CHC(CH2)O)* → Ru* + CH3C(O)CHC(CH2)O*", "rev-vdW-DF2": [0.28, 0.7, 5.6, 6.9, 7.9], "r²SCAN+rVV10": [0.34, 0.7, 5.5, 6.9, 7.8], "optB88-vdW": [0.21, 0.61, 6.5, 7.7, 8.5], "RPBE": [0.36, 0.79, 4.6, 6.1, 7.2], "bonds_at_the_saddle": "Ru–O 2.33 Å", "log10_prefactor": 13.1}, {"step": "CH3C(O)CHC(CH2)O* → CH2C(O)CHC(CH2)O* + H*", "times": "2", "rev-vdW-DF2": [-0.16, 0.41, 9.8, 10.3, 10.7], "r²SCAN+rVV10": [-0.25, 0.29, 11.1, 11.4, 11.6], "optB88-vdW": [-0.07, 0.53, 8.6, 9.3, 9.8], "RPBE": [0.04, 0.47, 9.2, 9.8, 10.2], "bonds_at_the_saddle": "C–H 1.42 Å", "log10_prefactor": 13.9}, {"step": "CH2C(O)CHC(CH2)O* → CH2C(O)CHC(CH)O* + H*", "times": "2", "rev-vdW-DF2": [-0.18, 0.29, 11.3, 11.6, 11.8], "r²SCAN+rVV10": [-0.35, 0.21, 12.2, 12.4, 12.5], "optB88-vdW": [-0.13, 0.35, 10.6, 11.1, 11.4], "RPBE": [-0.26, 0.22, 12.1, 12.3, 12.4], "bonds_at_the_saddle": "C–H 1.61 Å", "log10_prefactor": 14.2}, {"step": "CH2C(O)CHC(CH)O* → CH2CCHC(CH)O* + O*", "times": "2", "rev-vdW-DF2": [-0.4, 0.85, 4.6, 6.1, 7.1], "r²SCAN+rVV10": [-0.44, 0.8, 5.2, 6.5, 7.5], "optB88-vdW": [-0.42, 0.88, 4.3, 5.8, 6.9], "RPBE": [-0.23, 0.94, 3.6, 5.2, 6.4], "bonds_at_the_saddle": "C–O 1.91 Å", "log10_prefactor": 13.5}, {"step": "CH2CCHC(CH)O* → CH2CCHCO* + CH*", "times": "2", "rev-vdW-DF2": [-0.32, 0.49, 8.3, 9.2, 9.8], "r²SCAN+rVV10": [-0.53, 0.4, 9.3, 10.0, 10.5], "optB88-vdW": [-0.2, 0.56, 7.6, 8.6, 9.3], "RPBE": [-0.36, 0.5, 8.3, 9.1, 9.8], "bonds_at_the_saddle": "C–C 1.99 Å", "log10_prefactor": 13.5}, {"step": "CH2CCHCO* → CHCCHCO* + H*", "times": "2", "rev-vdW-DF2": [-0.62, 0.08, 13.0, 13.0, 13.1], "r²SCAN+rVV10": [-0.71, 0.07, 13.0, 13.1, 13.1], "optB88-vdW": [-0.58, 0.12, 12.5, 12.6, 12.7], "RPBE": [-0.58, 0.1, 12.7, 12.8, 12.9], "bonds_at_the_saddle": "C–H 1.47 Å", "log10_prefactor": 13.7}, {"step": "CHCCHCO* → CHCCH* + CO*", "times": "2", "rev-vdW-DF2": [-0.19, 0.71, 6.3, 7.6, 8.5], "r²SCAN+rVV10": [-0.2, 0.75, 5.9, 7.3, 8.2], "optB88-vdW": [-0.2, 0.71, 6.3, 7.6, 8.5], "RPBE": [-0.5, 0.47, 8.9, 9.7, 10.3], "bonds_at_the_saddle": "C–C 1.81 Å", "log10_prefactor": 13.9}, {"step": "CHCCH* → CHCC* + H*", "times": "2", "rev-vdW-DF2": [-0.28, 0.6, 8.1, 9.0, 9.7], "r²SCAN+rVV10": [-0.42, 0.56, 8.5, 9.4, 10.0], "optB88-vdW": [-0.26, 0.63, 7.8, 8.8, 9.5], "RPBE": [-0.22, 0.66, 7.4, 8.5, 9.3], "bonds_at_the_saddle": "C–H 1.53 Å", "log10_prefactor": 14.3}, {"step": "CHCC* → CCC* + H*", "times": "2", "rev-vdW-DF2": [0.17, 0.91, 4.9, 6.4, 7.4], "r²SCAN+rVV10": [0.06, 0.89, 5.1, 6.6, 7.6], "optB88-vdW": [0.23, 0.98, 4.1, 5.7, 6.9], "RPBE": [0.24, 0.98, 4.1, 5.8, 6.9], "bonds_at_the_saddle": "C–H 1.55 Å", "log10_prefactor": 14.4}, {"step": "CH* → C* + H*", "times": "2", "rev-vdW-DF2": [-0.02, 0.95, 4.3, 5.9, 7.0], "r²SCAN+rVV10": [-0.11, 0.96, 4.2, 5.8, 6.9], "optB88-vdW": [0.02, 1.0, 3.8, 5.5, 6.6], "RPBE": [0.03, 1.01, 3.7, 5.4, 6.6], "bonds_at_the_saddle": "C–H 1.61 Å", "log10_prefactor": 14.3}, {"step": "CCC* + C* → CCCC*", "times": "2", "rev-vdW-DF2": [0.07, 1.35, -1.5, 1.0, 2.8], "r²SCAN+rVV10": [0.18, 1.47, -2.8, 0.0, 1.9], "optB88-vdW": [0.06, 1.36, -1.6, 0.9, 2.7], "RPBE": [0.12, 1.35, -1.5, 1.0, 2.8], "bonds_at_the_saddle": "C–C 1.96 Å", "log10_prefactor": 12.9}, {"step": "C* + O* → CO*", "times": "2", "rev-vdW-DF2": [0.01, 1.74, -5.5, -2.3, 0.0], "r²SCAN+rVV10": [0.24, 1.99, -8.2, -4.5, -1.9], "optB88-vdW": [-0.01, 1.74, -5.5, -2.3, 0.0], "RPBE": [-0.45, 1.68, -4.8, -1.7, 0.5], "bonds_at_the_saddle": "C–O 1.71 Å", "log10_prefactor": 13.0}, {"step": "CO* → CO(g)", "times": "6", "rev-vdW-DF2": [2.26, 2.26, -7.7, -3.7, -0.9], "r²SCAN+rVV10": [2.42, 2.42, -9.4, -5.1, -2.1], "optB88-vdW": [2.2, 2.2, -7.1, -3.2, -0.5], "RPBE": [1.9, 1.9, -3.9, -0.5, 1.8], "log10_prefactor": 16.2}, {"step": "2 H* → H2*, with no saddle by assumption", "times": "7", "note": "Many starts of H2* fell apart as they relaxed on the learned potential PET-MAD, so the simulation lets it split and rejoin with no saddle, beside any path that has one. DFT didn't test that.", "reaction_energy_eV": {"rev-vdW-DF2": 0.52, "r²SCAN+rVV10": 0.66, "optB88-vdW": 0.5, "RPBE": 0.49}}, {"step": "H2* → H2(g)", "times": "7", "rev-vdW-DF2": [0.78, 0.78, 6.4, 7.8, 8.7], "r²SCAN+rVV10": [0.94, 0.94, 4.7, 6.4, 7.5], "optB88-vdW": [0.69, 0.69, 7.4, 8.6, 9.4], "RPBE": [0.56, 0.56, 8.7, 9.7, 10.4], "log10_prefactor": 14.7}, {"step": "Ru* → Ru(s)", "reaction_energy_eV": {"rev-vdW-DF2": -1.53, "r²SCAN+rVV10": -1.58, "optB88-vdW": -1.46, "RPBE": -1.42}}, {"step": "1/6 Ru(s) + Al* → 1/6 RuAl6(s)", "times": "6", "reaction_energy_eV": {"rev-vdW-DF2": 0.51, "r²SCAN+rVV10": 0.47, "optB88-vdW": 0.54, "RPBE": 0.26}}]}, {"dose": "AlH3(N(CH3)3)", "sum": "6 AlH3(N(CH3)3)(g) + 2 CCCC* → 6 Al* + 6 N(CH3)3(g) + 2 CH3CHCH2(g) + 3 H2(g) + 2 C*", "steps": [{"step": "AlH3(N(CH3)3)(g) → AlH3(N(CH3)3)*", "times": "6", "rev-vdW-DF2": [-3.71, 0.0, 4.9, 4.9, 4.9], "r²SCAN+rVV10": [-4.13, 0.0, 4.9, 4.9, 4.9], "optB88-vdW": [-3.58, 0.0, 4.9, 4.9, 4.9], "RPBE": [-2.74, 0.0, 4.9, 4.9, 4.9]}, {"step": "AlH3(N(CH3)3)* → AlH3* + N(CH3)3*", "times": "6", "rev-vdW-DF2": [0.11, 0.72, 6.9, 8.1, 9.0], "r²SCAN+rVV10": [0.08, 0.74, 6.6, 7.9, 8.8], "optB88-vdW": [0.15, 0.71, 6.9, 8.2, 9.0], "RPBE": [0.31, 0.67, 7.4, 8.5, 9.3], "bonds_at_the_saddle": "Al–N 3.63 Å", "log10_prefactor": 14.4}, {"step": "N(CH3)3* → N(CH3)3(g)", "times": "6", "rev-vdW-DF2": [1.11, 1.11, 6.0, 7.9, 9.1], "r²SCAN+rVV10": [1.25, 1.25, 4.5, 6.6, 8.1], "optB88-vdW": [1.16, 1.16, 5.5, 7.4, 8.7], "RPBE": [0.13, 0.13, 13.0, 13.1, 13.1], "log10_prefactor": 17.7}, {"step": "AlH3* → AlH2* + H*", "times": "6", "rev-vdW-DF2": [0.04, 0.04, 12.3, 12.4, 12.6], "r²SCAN+rVV10": [0.02, 0.04, 12.6, 12.7, 12.8], "optB88-vdW": [0.05, 0.05, 12.2, 12.4, 12.5], "RPBE": [0.07, 0.07, 12.0, 12.2, 12.3], "bonds_at_the_saddle": "Al–H 2.45 Å", "log10_prefactor": 12.8}, {"step": "CCCC* → CCC* + C*", "times": "2", "rev-vdW-DF2": [-0.07, 1.28, 0.2, 2.5, 4.1], "r²SCAN+rVV10": [-0.18, 1.29, 0.1, 2.4, 4.1], "optB88-vdW": [-0.06, 1.31, -0.1, 2.2, 3.9], "RPBE": [-0.12, 1.23, 0.7, 2.9, 4.5], "bonds_at_the_saddle": "C–C 1.96 Å", "log10_prefactor": 13.7}, {"step": "AlH2* → AlH* + H*", "times": "6", "rev-vdW-DF2": [-0.13, 0.06, 12.9, 13.0, 13.0], "r²SCAN+rVV10": [-0.18, 0.06, 12.8, 12.9, 13.0], "optB88-vdW": [-0.05, 0.07, 12.8, 12.9, 12.9], "RPBE": [0.01, 0.07, 12.8, 12.9, 13.0], "bonds_at_the_saddle": "Al–H 2.51 Å", "log10_prefactor": 13.5}, {"step": "AlH* → Al* + H*", "times": "6", "rev-vdW-DF2": [-0.24, 0.02, 13.0, 13.1, 13.1], "r²SCAN+rVV10": [-0.27, 0.02, 13.0, 13.1, 13.1], "optB88-vdW": [-0.23, 0.03, 13.0, 13.1, 13.1], "RPBE": [-0.21, 0.02, 13.0, 13.1, 13.1], "bonds_at_the_saddle": "Al–H 2.25 Å", "log10_prefactor": 13.2}, {"step": "CCC* + H* → CHCC*", "times": "2", "rev-vdW-DF2": [-0.17, 0.74, 5.5, 6.9, 7.9], "r²SCAN+rVV10": [-0.06, 0.83, 4.5, 6.1, 7.2], "optB88-vdW": [-0.23, 0.75, 5.4, 6.8, 7.8], "RPBE": [-0.24, 0.74, 5.5, 6.9, 7.9], "bonds_at_the_saddle": "C–H 1.55 Å", "log10_prefactor": 13.4}, {"step": "CHCC* + H* → CH2CC*", "times": "2", "rev-vdW-DF2": [0.17, 0.64, 6.0, 7.3, 8.1], "r²SCAN+rVV10": [0.34, 0.75, 4.9, 6.3, 7.3], "optB88-vdW": [0.1, 0.65, 5.9, 7.2, 8.1], "RPBE": [0.06, 0.63, 6.2, 7.4, 8.3], "bonds_at_the_saddle": "C–H 1.52 Å", "log10_prefactor": 12.9}, {"step": "CH2CC* + H* → CH3CC*", "times": "2", "rev-vdW-DF2": [-0.13, 0.63, 6.2, 7.5, 8.3], "r²SCAN+rVV10": [-0.04, 0.66, 6.0, 7.2, 8.1], "optB88-vdW": [-0.2, 0.65, 6.0, 7.3, 8.2], "RPBE": [-0.21, 0.61, 6.5, 7.7, 8.5], "bonds_at_the_saddle": "C–H 1.61 Å", "log10_prefactor": 13.0}, {"step": "CH3CC* + H* → CH3CCH*", "times": "2", "rev-vdW-DF2": [-0.25, 0.81, 5.9, 7.4, 8.5], "r²SCAN+rVV10": [-0.18, 0.96, 4.3, 6.1, 7.4], "optB88-vdW": [-0.28, 0.82, 5.8, 7.3, 8.4], "RPBE": [-0.3, 0.61, 8.1, 9.2, 10.0], "bonds_at_the_saddle": "C–H 1.48 Å", "log10_prefactor": 14.5}, {"step": "CH3CCH* + H* → CH3CHCH*", "times": "2", "rev-vdW-DF2": [0.76, 1.18, -0.7, 1.6, 3.2], "r²SCAN+rVV10": [0.94, 1.27, -1.7, 0.8, 2.6], "optB88-vdW": [0.68, 1.15, -0.4, 1.9, 3.5], "RPBE": [0.58, 1.09, 0.2, 2.4, 3.9], "bonds_at_the_saddle": "C–H 1.17 Å", "log10_prefactor": 12.0}, {"step": "CH3CHCH* + H* → CH3CHCH2*", "times": "2", "rev-vdW-DF2": [0.22, 0.46, 8.1, 9.0, 9.6], "r²SCAN+rVV10": [0.32, 0.57, 7.0, 8.1, 8.8], "optB88-vdW": [0.17, 0.47, 8.1, 9.0, 9.6], "RPBE": [0.19, 0.46, 8.2, 9.1, 9.7], "bonds_at_the_saddle": "C–H 1.57 Å", "log10_prefactor": 13.1}, {"step": "CH3CHCH2* → CH3CHCH2(g)", "times": "2", "rev-vdW-DF2": [1.37, 1.37, 3.2, 5.6, 7.3], "r²SCAN+rVV10": [1.55, 1.55, 1.2, 4.0, 6.0], "optB88-vdW": [1.27, 1.27, 4.2, 6.5, 8.1], "RPBE": [0.47, 0.47, 12.8, 13.1, 13.1], "log10_prefactor": 17.7}, {"step": "2 H* → H2*", "times": "3", "rev-vdW-DF2": [0.52, 0.54, 7.8, 8.9, 9.7], "r²SCAN+rVV10": [0.66, 0.67, 6.3, 7.7, 8.7], "optB88-vdW": [0.5, 0.53, 8.0, 9.1, 9.9], "RPBE": [0.49, 0.51, 8.1, 9.2, 10.0], "bonds_at_the_saddle": "H–H 1.18 Å", "log10_prefactor": 13.7}, {"step": "H2* → H2(g)", "times": "3", "values": "as above"}]}]}, "competing_reactions": {"fastest_steps_of_each_reactant_and_ligand": {"Ru(acac)2(CO)2*": [{"step": "Ru(acac)2(CO)2* → Ru(CH3C(O)CHC(CH2)O)(acac)(CO)2* + H*", "values": "as above"}, {"step": "Ru(acac)2(CO)2* → Ru(acac)2(CO)* + CO*", "rev-vdW-DF2": [-1.42, 0.45, 8.2, 9.2, 9.9], "r²SCAN+rVV10": [-1.41, 0.51, 7.6, 8.7, 9.5], "optB88-vdW": [-1.36, 0.38, 9.0, 9.9, 10.5], "RPBE": [-1.05, 0.1, 11.9, 12.3, 12.5], "bonds_at_the_saddle": "Ru–C 2.77 Å", "log10_prefactor": 13.2}, {"step": "Ru(acac)2(CO)2* → Ru(acac)(CO)2* + acac*", "note": "Its top is the highest of several saddles.", "rev-vdW-DF2": [-1.62, 0.67, 6.0, 7.3, 8.2], "r²SCAN+rVV10": [-1.44, 0.8, 4.6, 6.2, 7.2], "optB88-vdW": [-1.52, 0.73, 5.3, 6.7, 7.7], "RPBE": [-1.4, 0.59, 6.9, 8.0, 8.8], "bonds_at_the_saddle": "Ru–O 2.59 Å", "log10_prefactor": 13.2}, {"step": "Ru(acac)2(CO)2* → Ru(acac)2(CO)2(g)", "rev-vdW-DF2": [3.11, 3.11, -11.7, -5.8, -1.6], "r²SCAN+rVV10": [3.69, 3.69, -17.9, -10.9, -6.0], "optB88-vdW": [3.01, 3.01, -10.6, -4.9, -0.9], "RPBE": [-0.2, 0.0, 13.0, 13.1, 13.1], "log10_prefactor": 21.6}], "AlH3(N(CH3)3)*": [{"step": "AlH3(N(CH3)3)* → AlH2(N(CH3)3)* + H*", "rev-vdW-DF2": [-0.33, 0.07, 12.9, 13.0, 13.0], "r²SCAN+rVV10": [-0.51, 0.07, 12.8, 12.9, 13.0], "optB88-vdW": [-0.22, 0.09, 12.7, 12.8, 12.9], "RPBE": [-0.31, 0.08, 12.8, 12.9, 13.0], "bonds_at_the_saddle": "Al–H 2.48 Å", "log10_prefactor": 13.6}, {"step": "AlH3(N(CH3)3)* → AlH3* + N(CH3)3*", "values": "as above"}, {"step": "AlH3(N(CH3)3)* → AlH3(N(CH3)3)(g)", "rev-vdW-DF2": [3.71, 3.71, -21.8, -15.1, -10.4], "r²SCAN+rVV10": [4.13, 4.13, -26.4, -18.8, -13.6], "optB88-vdW": [3.58, 3.58, -20.4, -13.9, -9.4], "RPBE": [2.74, 2.74, -11.5, -6.5, -3.1], "log10_prefactor": 17.5}], "acac*": [{"step": "acac* → CH3C(O)CHC(CH2)O* + H*", "rev-vdW-DF2": [-0.18, 0.48, 8.9, 9.6, 10.1], "r²SCAN+rVV10": [-0.32, 0.3, 10.8, 11.2, 11.4], "optB88-vdW": [-0.11, 0.57, 7.9, 8.8, 9.4], "RPBE": [-0.02, 0.64, 7.1, 8.1, 8.8], "bonds_at_the_saddle": "C–H 1.52 Å", "log10_prefactor": 13.8}, {"step": "acac* → CH3CCHC(CH3)O* + O*", "rev-vdW-DF2": [-0.51, 0.51, 8.3, 9.1, 9.8], "r²SCAN+rVV10": [-0.71, 0.58, 7.5, 8.5, 9.2], "optB88-vdW": [-0.53, 0.45, 8.9, 9.6, 10.2], "RPBE": [-0.45, 0.55, 7.8, 8.8, 9.5], "bonds_at_the_saddle": "C–O 1.94 Å", "log10_prefactor": 13.6}, {"step": "acac* → CH3C(CH)O* + CH3CO*", "rev-vdW-DF2": [-0.35, 0.74, 6.1, 7.4, 8.3], "r²SCAN+rVV10": [-0.51, 0.77, 5.7, 7.1, 8.1], "optB88-vdW": [-0.3, 0.77, 5.8, 7.1, 8.1], "RPBE": [-0.47, 0.64, 7.1, 8.3, 9.1], "bonds_at_the_saddle": "C–C 1.81 Å", "log10_prefactor": 13.9}], "CO*": [{"step": "CO* → C* + O*", "rev-vdW-DF2": [-0.01, 1.72, -5.9, -2.8, -0.6], "r²SCAN+rVV10": [-0.24, 1.76, -6.2, -3.1, -0.8], "optB88-vdW": [0.01, 1.74, -6.1, -3.0, -0.8], "RPBE": [0.45, 2.13, -10.2, -6.3, -3.6], "bonds_at_the_saddle": "C–O 1.71 Å", "log10_prefactor": 12.4}, {"step": "CO* → CO(g)", "values": "as above"}], "N(CH3)3*": [{"step": "N(CH3)3* → CH3N(CH2)CH3* + H*", "rev-vdW-DF2": [-0.24, 0.6, 7.7, 8.6, 9.2], "r²SCAN+rVV10": [-0.4, 0.58, 7.8, 8.7, 9.3], "optB88-vdW": [-0.07, 0.71, 6.5, 7.6, 8.3], "RPBE": [-0.03, 0.77, 5.9, 7.1, 7.9], "bonds_at_the_saddle": "C–H 1.50 Å", "log10_prefactor": 13.8}, {"step": "N(CH3)3* → N(CH3)3(g)", "values": "as above"}]}, "the_precursor_alone": {"about": "One dose and purge of the precursor on the clean face at 400 °C, in rev-vdW-DF2's simulation.", "gases_given_off_less_taken_up_per_nm2": {"H2(g)": 15, "CO(g)": 13, "Ru(acac)2(CO)2(g)": -2.2, "CO2(g)": 0.11}, "left_on_each_nm2": {"CCCC*": 2.9, "C*": 1.2, "Al*": 0.15, "CCC*": 0.11}, "one_of_its_routes": "Ru(acac)2(CO)2(g) → Ru(s) + 3/2 CCCC* + 6 CO(g) + 7 H2(g)", "steps": [{"step": "Ru(acac)2(CO)2(g) → Ru(acac)2(CO)2*", "values": "as above"}, {"step": "Ru(acac)2(CO)2* → Ru(CH3C(O)CHC(CH2)O)(acac)(CO)2* + H*", "values": "as above"}, {"step": "Ru(CH3C(O)CHC(CH2)O)(acac)(CO)2* → Ru(acac)(CO)2* + CH3C(O)CHC(CH2)O*", "values": "as above"}, {"step": "Ru(acac)(CO)2* → Ru(acac)(CO)* + CO*", "values": "as above"}, {"step": "Ru(acac)(CO)* → Ru(acac)* + CO*", "values": "as above"}, {"step": "Ru(acac)* → Ru(CH3C(O)CHC(CH2)O)* + H*", "values": "as above"}, {"step": "Ru(CH3C(O)CHC(CH2)O)* → Ru* + CH3C(O)CHC(CH2)O*", "values": "as above"}, {"step": "CH3C(O)CHC(CH2)O* → CH2C(O)CHC(CH2)O* + H*", "times": "2", "values": "as above"}, {"step": "CH2C(O)CHC(CH2)O* → CH2C(O)CHC(CH)O* + H*", "times": "2", "values": "as above"}, {"step": "CH2C(O)CHC(CH)O* → CH2CCHC(CH)O* + O*", "times": "2", "values": "as above"}, {"step": "CH2CCHC(CH)O* → CH2CCHCO* + CH*", "times": "2", "values": "as above"}, {"step": "CH2CCHCO* → CHCCHCO* + H*", "times": "2", "values": "as above"}, {"step": "CHCCHCO* → CHCCH* + CO*", "times": "2", "values": "as above"}, {"step": "CHCCH* → CHCC* + H*", "times": "2", "values": "as above"}, {"step": "CHCC* → CCC* + H*", "times": "2", "values": "as above"}, {"step": "CCC* → C2* + C*", "times": "1/2", "rev-vdW-DF2": [-0.3, 1.0, 2.8, 4.6, 5.9], "r²SCAN+rVV10": [-0.37, 1.02, 2.6, 4.4, 5.7], "optB88-vdW": [-0.32, 1.0, 2.7, 4.6, 5.9], "RPBE": [-0.2, 1.02, 2.6, 4.4, 5.7], "bonds_at_the_saddle": "C–C 1.98 Å", "log10_prefactor": 13.4}, {"step": "C2* → 2 C*", "times": "1/2", "rev-vdW-DF2": [-0.73, 1.11, 1.5, 3.5, 4.9], "r²SCAN+rVV10": [-0.88, 1.13, 1.3, 3.4, 4.8], "optB88-vdW": [-0.63, 1.2, 0.5, 2.7, 4.2], "RPBE": [-0.8, 1.32, -0.7, 1.7, 3.4], "bonds_at_the_saddle": "C–C 1.94 Å", "log10_prefactor": 13.3}, {"step": "CH* → C* + H*", "times": "2", "values": "as above"}, {"step": "CCC* + C* → CCCC*", "times": "3/2", "values": "as above"}, {"step": "C* + O* → CO*", "times": "2", "values": "as above"}, {"step": "CO* → CO(g)", "times": "6", "values": "as above"}, {"step": "2 H* → H2*, with no saddle by assumption", "times": "7", "values": "as above"}, {"step": "H2* → H2(g)", "times": "7", "values": "as above"}, {"step": "Ru* → Ru(s)", "values": "as above"}]}, "by_thermodynamics": {"about": "Each reactant's most favourable overall reaction by itself or with the film, whatever its rate, among the calculated solids and this network's gases, by rev-vdW-DF2's free energy at 300 °C.", "Ru(acac)2(CO)2": {"reaction": "4 RuAl(s) + Ru(acac)2(CO)2(g) → 2 Al2O3(s) + 5 Ru(s) + 17/2 C(s) + 7/2 CH4(g)", "electronic energy, and free energy at 200, 300 and 400 °C with each gas at 1 bar, in eV": {"rev-vdW-DF2": [-18.55, -19.09, -19.15, -19.19], "r²SCAN+rVV10": [-19.54, -20.08, -20.14, -20.18], "optB88-vdW": [-19.44, -19.98, -20.04, -20.08], "RPBE": [-13.99, -14.53, -14.59, -14.63]}, "agreement": "The functionals agree on the sign at 300 °C, where they differ by up to 5.55 eV, or 30% of its mean size."}, "AlH3(N(CH3)3)": {"reaction": "AlH3(N(CH3)3)(g) → AlN(s) + 3 CH4(g)", "electronic energy, and free energy at 200, 300 and 400 °C with each gas at 1 bar, in eV": {"rev-vdW-DF2": [-4.87, -5.97, -6.21, -6.44], "r²SCAN+rVV10": [-5.29, -6.39, -6.63, -6.86], "optB88-vdW": [-4.94, -6.04, -6.27, -6.5], "RPBE": [-4.98, -6.09, -6.32, -6.55]}, "agreement": "The functionals agree on the sign at 300 °C, where they differ by up to 0.42 eV, or 7% of its mean size."}}, "decomposition_in_the_gas": {"method": "Single points in Gaussian bases in our DFT code, on PBE0-D3(BJ) structures, for the single steps that a search with the learned potential OrbMol-v2 found likeliest. Saddles have transition-state theory's rates, and bonds that break without one a ceiling, from rejoining at every collision. The rates are for 10 Pa of the vapour in 100 Pa of N2, and are forward ones alone, so less is lost where the products rejoin. Surfaces, chains and routes of several steps aren't counted, and can be far faster. Against 5 measured rates of silanes' and aluminium alkyls' eliminations at high pressure, the rates were off by a mean factor of 18.1 in ωB97M-V, 19.8 in PBE0-D3(BJ) and 86.0 in r²SCAN-D4. As free-energy barriers, in ωB97M-V, 8 differences between them of over 0.2 eV (0.68 on average) were 29% off, and 100% had the right sign. So ωB97M-V missed our pass mark (tenfold, with differences under 50% off and 85% right in sign). No transition metal's rate was checked, nor the slowing at low pressure. These rates aren't in the simulation.", "Ru(acac)2(CO)2": {"fastest_at_400_°C": "Ru(acac)2(CO)2 → Ru(acac)2(CO) + CO", "log10 of a ceiling on the calculated channels' forward rate per second at 200, 300 and 400 °C": {"ωB97M-V": [0.8, 3.8, 5.8], "PBE0-D3(BJ)": [-1.2, 2.2, 4.5], "r²SCAN-D4": [-3.8, 0.0, 2.6], "ωB97M(2)": [-1.1, 2.2, 4.6], "CCSD(T)": [-0.4, 2.8, 5.1]}}, "AlH3(N(CH3)3)": {"fastest_at_400_°C": "AlH3(N(CH3)3) → AlH3 + N(CH3)3", "log10 of a ceiling on the calculated channels' forward rate per second at 200, 300 and 400 °C": {"ωB97M-V": [2.3, 4.2, 5.3], "PBE0-D3(BJ)": [2.3, 4.2, 5.3], "r²SCAN-D4": [2.0, 4.1, 5.2], "ωB97M(2)": [2.2, 4.2, 5.3], "CCSD(T)": [2.1, 4.1, 5.3]}}}}, "simulated_growth": {"about": "Simulated every 25 °C. Growth is the metal's atoms a nm² in the last cycle, and counts from 0.15. It's unlimited, as in chemical vapour deposition, if it's over 30 or if a dose of the precursor by itself still deposits over a quarter as much after 200 to 1,900 s of it, on the shared steps, which lack any traps or routes that this cycle's add. That deposit may then still be changing, by tenfold or more. What one reactant deposits otherwise is named at about that share, and etching is a net loss of the metal. Such rates assume an endless supply of gas. Self-limited growth needn't be saturated, since the cycle may clear the residues that stop a reactant by itself. A window is where growth is self-limited, the metal's share of the deposit is within 9 at.% of the film's, the precursor doesn't go on depositing with its residues, and no foreign solid is named. One is named only if it's favoured at the end of every dose (in unlimited growth, of the precursor's), among the elements and the incomplete set of compounds, nearly all binary, that were calculated. The face also has to hold over one atom a nm² of each of its foreign elements, even if only in whole ligands, so a solid may be favoured within a window too. Of several, the one that gains most for each of its atoms is named, though another may be more stable. All four functionals put every checked deposition from a halide, a carbonyl or RuO4 too far uphill, by about half of its enthalpy's mean size, so a lack of growth, or etching, may be false even where they agree.", "doubt": "The precursor's carbon has no sink in the model's main runs, so any that stays shuts the face, and limits the growth by assumption. A lack of deposition by the precursor alone, or a window's upper end, is therefore no sign that it's stable. In the other limit, if its carbon can also become graphite with no barrier, which may be too easy, the precursor alone first goes on depositing at 450 °C in rev-vdW-DF2. Only bare C atoms and chains become graphite, so any other fragments can jam the face, and delay that by over 100 K.", "rev-vdW-DF2": {"outcomes": {"50 to 200 °C": "the cycles deposit an excess of the co-reactant's metal, with solid Al2O3 favoured; the co-reactant by itself, from the clean face, goes on depositing its own metal", "225 to 275 °C": "the cycles deposit an excess of the co-reactant's metal, with solid C favoured; the co-reactant by itself, from the clean face, goes on depositing its own metal", "300 to 375 °C": "the cycles deposit an excess of the co-reactant's metal, off the film's composition, with solid C favoured; the co-reactant by itself, from the clean face, goes on depositing its own metal", "400 to 650 °C": "the cycles deposit an excess of the co-reactant's metal, with solid C favoured; the co-reactant by itself, from the clean face, goes on depositing its own metal"}, "°C": [100, 150, 200, 250, 300, 350, 400], "Ru in a cycle": [0, 0, 0.018, 0.011, 0.51, 0.51, 0.075], "Al in a cycle": [3400000, 9800000, 11000000, 12000000, 12000000, 11000000, 11000000], "Ru from the precursor alone, with no sink for its carbon": [0, 0, 0.0056, 0, 0.0059, 0.012, 0], "Ru from the precursor alone, if its residues can form solids, and its carbon graphite, with no barrier": [0, 0, 0.018, 0, 0, 0, 0], "atoms from AlH3(N(CH3)3) alone, in one dose after a long exposure of the clean face": [3400000, 9800000, 11000000, 12000000, 12000000, 11000000, 11000000], "still_changing_in_the_last_cycle": "225 °C", "C left in broken ligands by its first dose": [10, 8.5, 7.5, 7.8, 12, 10, 13]}, "r²SCAN+rVV10": {"outcomes": {"50 to 250 °C": "the cycles deposit an excess of the co-reactant's metal, with solid Al2O3 favoured; the co-reactant by itself, from the clean face, goes on depositing its own metal", "275 °C": "the cycles deposit an excess of the co-reactant's metal, with solid AlN favoured; the co-reactant by itself, from the clean face, goes on depositing its own metal", "300 °C": "the cycles deposit an excess of the co-reactant's metal, off the film's composition, with solid AlN favoured; the co-reactant by itself, from the clean face, goes on depositing its own metal", "325 to 450 °C": "the cycles deposit an excess of the co-reactant's metal, off the film's composition, with solid C favoured; the co-reactant by itself, from the clean face, goes on depositing its own metal", "475 to 650 °C": "the cycles deposit an excess of the co-reactant's metal, with solid C favoured; the co-reactant by itself, from the clean face, goes on depositing its own metal"}, "°C": [100, 150, 200, 250, 300, 350, 400], "Ru in a cycle": [0, 0, 0, 0.034, 0.22, 1.3, 0.93], "Al in a cycle": [2100000, 9100000, 11000000, 12000000, 12000000, 11000000, 11000000], "Ru from the precursor alone, with no sink for its carbon": [0, 0, 0, 0, 0, 0, 0], "Ru from the precursor alone, if its residues can form solids, and its carbon graphite, with no barrier": [0, 0, 0, 0.018, 0, 0, 0], "atoms from AlH3(N(CH3)3) alone, in one dose after a long exposure of the clean face": [2100000, 9100000, 11000000, 12000000, 12000000, 11000000, 11000000], "C left in broken ligands by its first dose": [11, 9.8, 7.7, 7.1, 9.8, 12, 11]}, "optB88-vdW": {"outcomes": {"50 to 200 °C": "the cycles deposit an excess of the co-reactant's metal, with solid Al2O3 favoured; the co-reactant by itself, from the clean face, goes on depositing its own metal", "225 to 250 °C": "the cycles deposit an excess of the co-reactant's metal, with solid C favoured; the co-reactant by itself, from the clean face, goes on depositing its own metal", "275 to 650 °C": "the cycles deposit an excess of the co-reactant's metal, off the film's composition, with solid C favoured; the co-reactant by itself, from the clean face, goes on depositing its own metal"}, "°C": [100, 150, 200, 250, 300, 350, 400], "Ru in a cycle": [0, 0, 0.023, 0.016, 1.0, 1.8, 1.9], "Al in a cycle": [4600000, 13000000, 13000000, 12000000, 12000000, 11000000, 11000000], "Ru from the precursor alone, with no sink for its carbon": [0, 0, 0, 0, 0, 0, 0], "Ru from the precursor alone, if its residues can form solids, and its carbon graphite, with no barrier": [0, 0, 0.018, 0, 0, 0, 0], "atoms from AlH3(N(CH3)3) alone, in one dose after a long exposure of the clean face": [4600000, 13000000, 13000000, 12000000, 12000000, 11000000, 11000000], "C left in broken ligands by its first dose": [9.7, 8.3, 8.0, 9.1, 12, 10, 12]}, "RPBE": {"outcomes": {"50 to 175 °C": "the cycles deposit an excess of the co-reactant's metal; the co-reactant by itself, from the clean face, goes on depositing its own metal", "200 °C": "the cycles deposit an excess of the co-reactant's metal, with solid Al4C3 favoured; the co-reactant by itself, from the clean face, goes on depositing its own metal", "225 to 650 °C": "the cycles deposit an excess of the co-reactant's metal, with solid C favoured; the co-reactant by itself, from the clean face, goes on depositing its own metal"}, "°C": [100, 150, 200, 250, 300, 350, 400], "Ru in a cycle": [0, 0, 0, 0, 0, 0, 0], "Al in a cycle": [1500, 27000, 300000, 2300000, 12000000, 11000000, 11000000], "Ru from the precursor alone, with no sink for its carbon": [0, 0, 0, 0, 0, 0, 0], "Ru from the precursor alone, if its residues can form solids, and its carbon graphite, with no barrier": [0, 0, 0, 0, 0, 0, 0], "atoms from AlH3(N(CH3)3) alone, in one dose after a long exposure of the clean face": [1500, 27000, 300000, 2300000, 12000000, 11000000, 11000000], "C left in broken ligands by its first dose": [0, 0, 0, 0, 0, 0, 0]}, "rev-vdW-DF2, if every adsorbate crowds every other": {"50 to 150 °C": "the cycles deposit an excess of the co-reactant's metal, with solid Al2O3 favoured; the co-reactant by itself, from the clean face, goes on depositing its own metal", "175 to 325 °C": "the cycles deposit an excess of the co-reactant's metal; the co-reactant by itself, from the clean face, goes on depositing its own metal", "350 °C": "the cycles deposit an excess of the co-reactant's metal, with solid C favoured; the co-reactant by itself, from the clean face, goes on depositing its own metal", "375 °C": "the cycles deposit an excess of the co-reactant's metal; the co-reactant by itself, from the clean face, goes on depositing its own metal", "400 to 425 °C": "the equations couldn't be integrated", "450 to 650 °C": "the cycles deposit an excess of the co-reactant's metal; the co-reactant by itself, from the clean face, goes on depositing its own metal"}}, "one_simulated_cycle": {"about": "Cycle 15 of rev-vdW-DF2's simulation at 300 °C, on each nm². Only the largest amounts are given.", "doses": [{"dose": "Ru(acac)2(CO)2", "gases_given_off_less_taken_up": {"H2(g)": 3.5, "CO(g)": 2.6, "Ru(acac)2(CO)2(g)": -0.51, "HCN(g)": 0.034}, "left_after_its_purge": {"Al*": 14, "AlH*": 5.6, "CCCC*": 3.1, "C*": 0.64, "CCCHCC*": 0.21, "O*": 0.19}, "change_in_solids": {"Al(s)": -2.4, "RuAl6(s)": 0.29, "Ru4Al13(s)": 0.052}}, {"dose": "AlH3(N(CH3)3)", "gases_given_off_less_taken_up": {"H2(g)": 18000000, "AlH3(N(CH3)3)(g)": -12000000, "N(CH3)3(g)": 12000000, "CH4(g)": 21, "HCN(g)": 20, "C2H4(g)": 9.0, "CH3CHCH2(g)": 1.2}, "left_after_its_purge": {"Al*": 14, "AlH*": 5.7, "CCCC*": 1.9, "C*": 1.7, "CCCHCC*": 0.38}, "change_in_solids": {"Al(s)": 12000000}}]}, "simulated_window_up_to_400_°C": {"rev-vdW-DF2": "none", "r²SCAN+rVV10": "none", "optB88-vdW": "none", "RPBE": "none", "agreement": "No functional has one.", "rev-vdW-DF2, if every adsorbate crowds every other": "none"}}